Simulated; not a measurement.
{"formula": "KAgNpS3", "space_group": "Cmcm", "property": "infrared spectrum", "method": {"name": "r²SCAN, from the harmonic vibrations at Γ and the Born charges, with those charges from Berry phases, and with the electronic permittivity in HSE06", "program": "dft", "known_error": "In our tests of r²SCAN on 200 measured infrared and Raman lines of 41 crystals, half of the frequencies were within 1.6% and nine in ten within 7%, soft ones worst, but no intensity was compared with a measurement; none of those tests was on a magnet."}, "notes": ["In our tests HSE06's electronic permittivity was 5% below the measured one in MnO, and 7 to 25% below PBEsol+U's in four oxides.", "By symmetry, the optical modes are 5Ag + 4B1g + B2g + 5B3g, seen in Raman spectra alone; 6B1u + 6B2u + 4B3u, seen in infrared spectra alone; and 2Au, seen in neither.", "Only a few kinds of bond are examined in naming a mode's motion, so it may also stretch others.", "The lines are at their harmonic, transverse frequencies. Stability away from Γ wasn't calculated. Intensities are areas, averaged over directions and for a mole of the formula as it's written. A relative one has the largest as 100, and is null where symmetry forbids the line. Brackets give the direction of the field that is absorbed. Only the main shares of the kinetic energy are given.", "The values leave out spin–orbit coupling.", "The remaining notes are on the crystal's structure and ground state.", "A partly filled 5f shell has several states in r²SCAN, and a calculation can end in one that is up to 0.1 eV per atom above the lowest, with another gap and another ranking of the magnetic orders.", "The ground state's moments on neptunium are the spins alone, without the orbital moments that spin–orbit coupling brings. The real moments on neptunium, and their order, may be quite different, or they may vanish.", "r²SCAN puts the filled 5f levels of neptunium too high and the empty ones too low, so the real gap may be much wider than r²SCAN's.", "With spin–orbit coupling a gap in r²SCAN is usually too narrow, so it needn't be nearer the real one than the gap without.", "r²SCAN can choose the wrong magnetic order, or give one to a crystal that really has none."], "caution": "The crystal's structure or ground state is in some doubt; see the notes after the results.", "structure": {"cell": {"a": 4.104, "b": 14.027, "c": 10.491}, "sites": [["K", "4c", 0, 0.2612, 0.25], ["Ag", "4c", 0, 0.5465, 0.25], ["Np", "4a", 0, 0, 0], ["S", "4c", 0, 0.9382, 0.25], ["S", "8f", 0, 0.3743, 0.5404]], "relaxed_in": "r²SCAN", "starting_structure": "a measured one from the Crystallography Open Database"}, "values": {"infrared_active_lines": 16, "strongest_line_cm-1": 188, "its_intensity_km_per_mol": 792, "total_intensity_km_per_mol": 1775, "highest_polar_longitudinal_frequency_cm-1": 293, "lines": [{"frequency_cm-1": 47, "symmetry": "Ag", "relative_intensity": null, "raman_active": true, "kinetic_energy": "Ag 78%"}, {"frequency_cm-1": 52, "symmetry": "B1u (∥ c)", "relative_intensity": 0, "raman_active": false, "kinetic_energy": "Np 78%, S 22%"}, {"frequency_cm-1": 58, "symmetry": "Au", "relative_intensity": null, "raman_active": false, "kinetic_energy": "Np 82%, S 18%"}, {"frequency_cm-1": 64, "symmetry": "B1g", "relative_intensity": null, "raman_active": true, "kinetic_energy": "Ag 60%, K 32%"}, {"frequency_cm-1": 64, "symmetry": "B1u (∥ c)", "relative_intensity": 4, "raman_active": false, "kinetic_energy": "K 91%"}, {"frequency_cm-1": 67, "symmetry": "B2u (∥ b)", "relative_intensity": 0, "raman_active": false, "kinetic_energy": "Ag 60%, Np 28%"}, {"frequency_cm-1": 73, "symmetry": "B3g", "relative_intensity": null, "raman_active": true, "kinetic_energy": "K 95%"}, {"frequency_cm-1": 77, "symmetry": "B3u (∥ a)", "relative_intensity": 0, "raman_active": false, "kinetic_energy": "K 36%, Np 29%, Ag 29%"}, {"frequency_cm-1": 88, "symmetry": "B1g", "relative_intensity": null, "raman_active": true, "kinetic_energy": "K 67%, Ag 32%"}, {"frequency_cm-1": 88, "symmetry": "B3u (∥ a)", "relative_intensity": 2, "raman_active": false, "kinetic_energy": "K 55%, Ag 42%"}, {"frequency_cm-1": 93, "symmetry": "B3g", "relative_intensity": null, "raman_active": true, "kinetic_energy": "Ag 76%, S 19%"}, {"frequency_cm-1": 111, "symmetry": "B1u (∥ c)", "relative_intensity": 4, "raman_active": false, "kinetic_energy": "Ag 56%, Np 34%"}, {"frequency_cm-1": 113, "symmetry": "B2u (∥ b)", "relative_intensity": 3, "raman_active": false, "kinetic_energy": "Np 61%, K 26%"}, {"frequency_cm-1": 115, "symmetry": "Ag", "relative_intensity": null, "raman_active": true, "kinetic_energy": "K 90%"}, {"frequency_cm-1": 122, "symmetry": "B2u (∥ b)", "relative_intensity": 7, "raman_active": false, "kinetic_energy": "K 63%, Np 32%"}, {"frequency_cm-1": 184, "symmetry": "B2g", "relative_intensity": null, "raman_active": true, "kinetic_energy": "S 100%"}, {"frequency_cm-1": 187, "symmetry": "Au", "relative_intensity": null, "raman_active": false, "kinetic_energy": "S 82%, Np 18%"}, {"frequency_cm-1": 188, "symmetry": "B3u (∥ a)", "relative_intensity": 100, "raman_active": false, "kinetic_energy": "S 79%, Np 20%"}, {"frequency_cm-1": 190, "symmetry": "B1g", "relative_intensity": null, "raman_active": true, "kinetic_energy": "S 100%"}, {"frequency_cm-1": 210, "symmetry": "Ag", "relative_intensity": null, "raman_active": true, "kinetic_energy": "S 87%", "motion": "stretches Ag–S"}, {"frequency_cm-1": 211, "symmetry": "B1u (∥ c)", "relative_intensity": 53, "raman_active": false, "kinetic_energy": "S 76%, Np 18%"}, {"frequency_cm-1": 214, "symmetry": "B3g", "relative_intensity": null, "raman_active": true, "kinetic_energy": "S 93%"}, {"frequency_cm-1": 227, "symmetry": "B1u (∥ c)", "relative_intensity": 31, "raman_active": false, "kinetic_energy": "S 86%"}, {"frequency_cm-1": 232, "symmetry": "B1g", "relative_intensity": null, "raman_active": true, "kinetic_energy": "S 92%", "motion": "stretches Ag–S"}, {"frequency_cm-1": 232, "symmetry": "B2u (∥ b)", "relative_intensity": 0, "raman_active": false, "kinetic_energy": "S 86%"}, {"frequency_cm-1": 233, "symmetry": "Ag", "relative_intensity": null, "raman_active": true, "kinetic_energy": "S 100%"}, {"frequency_cm-1": 236, "symmetry": "B2u (∥ b)", "relative_intensity": 11, "raman_active": false, "kinetic_energy": "S 84%, Np 15%"}, {"frequency_cm-1": 237, "symmetry": "B3u (∥ a)", "relative_intensity": 0, "raman_active": false, "kinetic_energy": "S 93%", "motion": "stretches Ag–S"}, {"frequency_cm-1": 269, "symmetry": "B2u (∥ b)", "relative_intensity": 6, "raman_active": false, "kinetic_energy": "S 91%", "motion": "stretches Ag–S"}, {"frequency_cm-1": 278, "symmetry": "B3g", "relative_intensity": null, "raman_active": true, "kinetic_energy": "S 90%", "motion": "stretches Ag–S"}, {"frequency_cm-1": 283, "symmetry": "Ag", "relative_intensity": null, "raman_active": true, "kinetic_energy": "S 99%", "motion": "stretches Ag–S"}, {"frequency_cm-1": 284, "symmetry": "B1u (∥ c)", "relative_intensity": 0, "raman_active": false, "kinetic_energy": "S 84%", "motion": "stretches Ag–S"}, {"frequency_cm-1": 294, "symmetry": "B3g", "relative_intensity": null, "raman_active": true, "kinetic_energy": "S 96%"}]}, "ground_state": {"method": "r²SCAN", "program": "dft", "energy_above_hull_meV_per_atom": 0, "magnetic_order": "ferromagnetic", "kind_of_order_is_decided_in_this_method": false}, "notes_on_the_results": {"notes": ["The Born charges, as means over directions and each element's atoms, are 1.35 for K, 0.25 for Ag, 4.30 for Np and −1.97 for S. A line's dipole needn't follow from the mean Born charges, since their principal values run from 1.09 to 1.73 for K, from 1.64 to 6.04 for Np and from −3.96 to −0.82 for S.", "The remaining notes are on the crystal's structure and ground state.", "The magnetic order is undecided, since the lowest states are too close to rank with confidence."]}, "run_times": {"this_property": ["r²SCAN finite-difference Γ-point phonons with their ground state (12 atoms, 96 k-points, spin-polarised): 13 min on 16 vCPUs (Intel Xeon).", "r²SCAN single point with Berry-phase polarisation, 16 runs (12 atoms, 324 k-points, spin-polarised): 2.3 to 9.8 min each on 16 vCPUs, summing to 88 min.", "HSE06 single point (12 atoms, 48 k-points, spin-polarised): 6.3 min on 16 vCPUs (AMD EPYC).", "HSE06 DFPT permittivity and Born charges with their ground state (12 atoms, 48 k-points, spin-polarised): 32 min on 32 vCPUs (AMD EPYC).", "Together these used 45 vCPU-hours."]}}